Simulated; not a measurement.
{"formula": "MgHgZn2S4", "space_group": "I-42m", "property": "point defect", "of": {"defect": "La on Hg's site"}, "method": {"name": "r²SCAN supercell at one k-point, searched from several starting structures in PBEsol, corrected for its size, and set against HSE06's band edges", "program": "VASP 6.6.1, with our DFT code for the band edges and the permittivity, and pydefect 0.10.1 for the correction"}, "notes": ["Charges from +1 to −1 were calculated, in a supercell of 48 atoms whose images lie 10.4 Å apart. There, at one mean-value k-point, away from Γ, VASP relaxed twelve defect structures with PBEsol, and then, with r²SCAN, the best at each charge that the defect held. A relaxation stops, often at its first step in the second functional, once it is predicted to gain under 4 meV more in the first or 8 meV in the second, and that gain is counted. One that runs out of steps may have up to 50 meV left. The size correction (after Kumagai and Oba) uses a static permittivity of 9.9.", "Where La has a partly filled d or f shell, its levels are less sure, since r²SCAN misplaces such a shell.", "The remaining notes are on the crystal's structure and ground state.", "The gap in r²SCAN is typically 20 to 30% too narrow, by our tests."], "caution": "Some of these results are doubtful; see the notes after them.", "structure": {"cell": {"a": 5.544, "c": 11.337}, "sites": [["Mg", "2a", 0, 0, 0], ["Hg", "2b", 0, 0, 0.5], ["Zn", "4d", 0, 0.5, 0.25], ["S", "8i", 0.2406, 0.2406, 0.1358]], "relaxed_in": "r²SCAN", "starting_structure": "a calculated one from the Alexandria database"}, "values": {"host_band_gap_eV": 2.68, "stable_charges": [1, -1], "further_charges_may_be_stable": true, "transition_levels": [{"charges": "+1/-1", "above_valence_band_eV": 2.6, "below_conduction_band_eV": 0.08}], "formation_energy_with_fermi_level_at_valence_band_top_eV": {"+1": 0.25, "-1": 5.44}, "formation_energy_with_fermi_level_in_mid_gap_eV": 1.59, "growth_for_these_energies": {"favours_the_defect": "most", "chemical_potentials_from_elements_at_0_K_eV": {"La": -5.57, "Hg": 0.0}, "in_equilibrium_with": ["the phases into which the crystal would decompose, in its place", "elemental Hg", "solid HgS from the Materials Project", "solid La₂S₃ from the Materials Project"]}}, "ground_state": {"method": "r²SCAN", "program": "our DFT code", "energy_above_hull_meV_per_atom": 31, "magnetic_order": "none"}, "notes_on_the_results": {"notes": ["Aligned by the mean electrostatic potential, HSE06's valence-band top lies 0.42 eV below r²SCAN's, and its conduction-band bottom 0.19 eV above r²SCAN's, whose gap is 2.07 eV with the supercell's settings. These values leave out spin–orbit coupling, which hardly changes the ground state's gap. Unless it is said below, a deep level stays put while those edges move, so its depth changes by that edge's shift.", "The level (+1/−1) takes more than one electron at once, but there the charge 0 lies 0.05 eV higher by a hydrogen-like estimate, so near that a negative U isn't shown.", "At a charge of +1, it has 4 S at 2.73 Å, where Hg had 4 S at 2.55 Å. At a charge of −1, it has 5 S at 2.73 to 2.90 Å, where Hg had 4 S at 2.55 Å, and lies 0.4 Å off the site, and one S atom has moved 1.3 Å towards the defect's site.", "These energies put the crystal 31 meV per atom above its competing phases of other formulas, so it is taken as level with them, which narrows the chemical potentials' range or fixes them.", "The level (+1/−1) lies so near the conduction-band bottom that the charge −1 may not be stable. This La has its usual valence at a charge of +1, so at −1 the last electrons may be trapped on the host's atoms beside it. Only the nearest neighbours are listed, so longer bonds may be left out. HSE06 often makes so wide a gap too narrow, by a few tenths of an eV or, in the widest, by over 2 eV, so levels may lie further from one edge or both than is given, and one just inside the true gap may be missed. The edges' error also passes into the formation energies of charged states, and of those with a shallow or localised carrier."], "on_the_method": {"known_error": "Twenty donors' levels were 0.15 eV from measured ones on average, but the seven deeper than 0.1 eV were 0.4 off and the worst 1.4; formation energies were 0.5 eV off for Schottky and Frenkel pairs, nearly all in halides, and a like calculation of neutral oxygen vacancies was 0.8 eV off."}}, "run_times": {"this_property": ["Our DFT code, r²SCAN single point (8 atoms, 75 k-points): 6 s on 4 vCPUs (AMD EPYC).", "Our DFT code, HSE06 single point (8 atoms, 75 k-points): 24 s on 16 vCPUs (AMD EPYC).", "Our DFT code, r²SCAN single point with band energies (8 atoms, 147 k-points, bands at 4 k-points): 8 s on 4 vCPUs (AMD EPYC).", "Our DFT code, r²SCAN DFPT Γ-point phonons, permittivity and Born charges with their ground state (8 atoms, 5×5×5 k-mesh, further k-points of its own for the field's response): 35 s on 16 vCPUs (AMD EPYC).", "pydefect, finite-size charge corrections, 19 runs: 2 to 3 s each on 4 vCPUs (AMD EPYC), summing to 49 s.", "Its runs, timed or not, include those on the perfect crystal, and any on an element, but not those behind its hull of competing phases."]}}